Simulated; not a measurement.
{"formula": "La8ScMg2", "space_group": "C2/m", "property": "plasma frequency and Fermi velocity", "method": {"name": "r²SCAN", "program": "The DFT code and BoltzTraP2 26.3.1", "known_error": "In our tests on 28 metals, its plasma frequencies missed the measured ones by 13% in the median and were mostly too high, most of all in the magnets Fe and FeSn, at 1.7 and 2.6 times the measured."}, "notes": ["BoltzTraP2 interpolated the bands from 3724 irreducible k-points. The sums over the Fermi surface are at 300 K, without spin–orbit coupling. The plasma frequency is Drude's, unscreened. All electrons are taken to have one mean free path λ, which isn't calculated. Correlations that make electrons heavier are left out.", "These are the figures of the magnetic order that is given, and can change much with that order."], "caution": "The crystal's structure or ground state is in some doubt; see the notes after the results.", "values": {"plasma_frequency_eV": 2.39, "rms_fermi_velocity_1e5_m_per_s": 2.42, "resistivity_times_mean_free_path_1e-16_ohm_m2": 22.3, "lowest_plasma_frequency_eV": 2.02, "highest_plasma_frequency_eV": 2.8, "resistivity_times_mean_free_path_along_best_axis_1e-16_ohm_m2": 17.0, "resistivity_times_mean_free_path_along_worst_axis_1e-16_ohm_m2": 29.7, "spin_polarisation_of_current_percent": -5}, "structure": {"cell": {"a": 18.36, "b": 5.141, "c": 8.265, "beta": 107.28}, "sites": [["La", "4i", 0.093, 0, 0.4536], ["La", "4i", 0.1838, 0, 0.9309], ["La", "4i", 0.3677, 0, 0.8118], ["La", "4i", 0.4463, 0, 0.2576], ["Sc", "2a", 0, 0, 0], ["Mg", "4i", 0.2715, 0, 0.3702]], "relaxed_in": "r²SCAN", "starting_structure": "a calculated one from the Alexandria database"}, "ground_state": {"method": "r²SCAN", "program": "dft", "energy_above_hull_meV_per_atom": 62, "magnetic_order": "ferromagnetic", "kind_of_order_is_decided_in_this_method": false}, "notes_on_the_results": {"notes": ["The plasma frequency is 2.80 eV along b, 2.29 at 5° from the normal to the bc plane and 2.02 at 5° from c, with a root mean square of 2.39.", "The resistivity times λ is 17.0 × 10⁻¹⁶ Ω m² along b, 23.9 at 5° from the normal to the bc plane and 29.7 at 5° from c, with a harmonic mean of 22.3.", "The mean plasma frequency is 1.65 eV for the majority spin and 1.73 eV for the minority spin, which add in squares. In these sums the two spins have 0.56 and 0.70 states per eV and atom, with root-mean-square velocities of 2.49 and 2.36 × 10⁵ m/s. With one relaxation time, the current's spin polarisation is 5%, in favour of the minority spin.", "The remaining notes are on the crystal's structure and ground state.", "The magnetic order is undecided, since a rougher run with opposed spins, which are slight within the atomic spheres, ended near or below parallel spins and wasn't followed up. DFT often gives a metal weak moments that the real one lacks, so this one's may not be real."]}, "run_times": {"this_property": ["r²SCAN single point with band energies, 14 runs (11 atoms, 288 k-points, spin-polarised): from 2.6 min (bands at 744 k-points) to 8.8 min (bands at 320 k-points) on 16 vCPUs (Intel Xeon), summing to 62 min.", "BoltzTraP2, band interpolation and Boltzmann transport, 4 runs (11 atoms, 24 bands): from 4 s (64 irreducible k-points) to 13 s (1,217 irreducible k-points) on 4 vCPUs (AMD EPYC), summing to 27 s.", "BoltzTraP2, band interpolation and Boltzmann transport (11 atoms, 24 bands, 3,724 irreducible k-points): 44 s on 32 vCPUs (AMD EPYC).", "Together these used 17 vCPU-hours."]}}